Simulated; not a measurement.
{"material": "amorphous SiO₂/largely crystalline HfO₂ with an oxide layer of 50% Nb and 50% Tm", "family": "dipole layers between amorphous silica and largely crystalline hafnia", "design": {"dopant": "Tm", "codopant": "Nb", "share": 50}, "added_cations_1e14_per_cm2": {"Nb": 3.63, "Tm": 3.63}, "method": "Learned potentials made this structure. NEP89 quenched the two films, and PET-MAD relaxed them, and then, with every mass set to 25 u, melted the middle of the stack at 5000 K, held it at 3200 K for 4.5 ps, cooled it to 1400 K in 9 ps and then to 100 K, and relaxed it. r²SCAN in our DFT code at 500 eV (PAW, Γ point, dipole correction) then relaxed it for up to 12 steps, towards 0.12 eV/Å. Atoms tagged 0 stayed where the potentials put them, and those tagged 2 moved as one body. The undoped stacks' and crystalline oxides' values were calculated beforehand in our DFT code, with the same PAW files. A threshold shift is the vacuum step of a blank, which is the same stack with a layer of HfO₂, less this stack's. The learned potential is poor for open 4f shells, so it melted Lu in place of Tm, and only the DFT relaxation tells the two apart. There Tm is trivalent, with its 4f electrons held in the core, so their levels are left out of the gap.", "check_against_measurements": "This method missed its check: for six elements, differences between mean shifts were 0.32 V off, where 0.25 was allowed and predicting no change gives 0.44. That supports a large change's direction, and not its size. The other quantities are unchecked. No measured shift was compared for Nb. No measured shift was compared for Tm.", "limits": "There is no silicon channel, gate metal or fixed charge, and the layer was put at the interface by hand. The potentials have no explicit long-range electrostatics. PET-MAD's energies favour large dipoles more than r²SCAN's do, so it probably exaggerates differences between layers. The slab's free faces can set its gap. The melt's height is fixed by an assumed volume for each oxide, which the added thickness mostly repeats.", "note": "This is one small glass. Its step scatters from glass to glass by 0.6 to 1.2 V, depending on the layer, so only the mean of many is a prediction. A state's shares are as our DFT code divides it among the atoms, and another division would give other shares.", "caution": "Some of these results are doubtful; see the notes after them.", "zero_of_the_shifts": "The blank only adds HfO₂ to HfO₂, which should shift nothing, yet its vacuum step lies 0.26 ± 0.05 V from that of the stack with no layer, for an unknown cause. So the zero of these shifts is unsure by about that much, and those from the blank were mostly more negative than the measured ones. This layer's mean shift is negative from the blank and positive from the stack with no layer, so the calculation doesn't show which way it moves a threshold.", "threshold_shift_of_all_cells_V": {"mean": -0.153, "standard_error": 0.073, "cells": 128, "mean_from_the_stack_with_no_layer": 0.112}, "r2SCAN": {"vacuum_step_hafnia_less_silica_eV": -0.285, "slab_gap_eV": 2.765, "highest_filled_state_shares": {"O": 0.96, "Si": 0.0, "Hf": 0.04, "Tm": 0.0, "Nb": 0.0}, "lowest_empty_state_shares": {"O": 0.33, "Si": 0.02, "Hf": 0.0, "Tm": 0.0, "Nb": 0.65}, "threshold_shift_V": -1.714, "largest_force_left_eV_per_angstrom": 0.092, "dopants": {"Nb": {"effective_coordination_number": 4.46, "oxygen_bond_angstrom": 1.903, "share_of_its_oxygens_on_Si": 0.26, "share_of_its_oxygens_on_Hf": 0.68}, "Tm": {"effective_coordination_number": 5.05, "oxygen_bond_angstrom": 2.198, "share_of_its_oxygens_on_Si": 0.35, "share_of_its_oxygens_on_Hf": 0.53}}, "Si_O_Si_bridges": 44, "oxygens_on_one_Si": 8, "O_O_bonds": 0}, "HSE06_on_that_structure": {"vacuum_step_hafnia_less_silica_eV": -0.346, "slab_gap_eV": 3.864}, "structure_from_the_learned_potentials": {"cell_angstrom": [10.5, 10.5, 29.0], "elements": "O O O O Si O O Si O O O Si O O Si O O Si O O O O O O O O O O Si O Si O Si O O Si O Si O O O O Si O Si O O Si O O Si Si Si O O Si O O O O O Si Si O Si Si O Si Si Si O O O O O O O O O O O Hf Hf O Hf Hf O O O O O O O O O O O O O Hf O Hf O Hf O O O Hf O O O O Hf O O O O O Hf O Hf O Hf Hf Hf Hf Hf Hf Hf Hf O O O Hf Hf O O Hf O O O Hf O Hf Tm Nb O O Tm Tm O Nb O O Nb O O O O O O O Nb O O O Tm O", "tags": "101111010100111100110011010010011000100010010101010101110000000101001001112111112221212111222121222222121211122211112212112111112122122222221112111111111111111111111111", "positions_angstrom": [[1.256, 1.921, 9.773], [8.316, 8.392, 5.244], [4.214, 5.399, 18.295], [1.143, 0.365, 11.85], [1.318, 1.914, 11.407], [8.562, 1.847, 11.138], [6.318, 6.711, 5.066], [0.508, 2.741, 16.243], [1.421, 1.264, 5.319], [6.68, 0.455, 9.923], [6.534, 1.057, 5.744], [5.37, 5.598, 5.757], [4.675, 9.253, 10.074], [4.347, 5.087, 9.397], [8.662, 8.681, 11.287], [0.165, 2.95, 11.996], [9.181, 1.003, 5.386], [1.27, 0.757, 8.616], [8.137, 7.296, 11.984], [4.756, 0.319, 15.874], [0.269, 9.429, 5.52], [5.67, 9.144, 5.552], [8.728, 4.568, 12.044], [3.253, 7.408, 8.953], [2.613, 5.385, 7.36], [6.562, 5.438, 10.837], [7.86, 4.992, 7.922], [8.038, 2.604, 7.102], [4.925, 5.334, 10.907], [3.978, 0.631, 5.52], [2.709, 4.539, 5.976], [9.024, 6.093, 9.931], [3.685, 8.024, 10.405], [3.137, 3.019, 6.273], [5.168, 0.045, 7.818], [8.206, 8.943, 8.144], [1.14, 9.858, 9.419], [0.126, 0.5, 5.903], [1.202, 4.577, 5.384], [2.591, 0.856, 7.69], [1.46, 3.449, 15.092], [9.595, 8.329, 7.566], [6.825, 8.054, 5.827], [4.384, 6.846, 11.294], [2.78, 1.459, 6.188], [4.347, 1.361, 10.276], [8.992, 4.563, 5.582], [8.046, 5.88, 11.218], [10.44, 6.802, 5.592], [0.242, 1.212, 15.809], [10.389, 5.257, 6.065], [1.115, 9.479, 10.998], [3.793, 6.082, 8.201], [10.272, 8.699, 11.444], [9.503, 3.628, 9.642], [7.364, 0.802, 11.338], [3.939, 5.173, 5.088], [8.042, 10.459, 7.579], [7.034, 8.044, 7.456], [0.086, 0.824, 7.515], [4.993, 6.322, 7.158], [9.786, 8.22, 5.95], [7.77, 4.099, 6.572], [8.231, 8.778, 9.734], [9.235, 4.966, 8.791], [5.144, 0.183, 9.451], [6.305, 4.276, 5.914], [5.329, 0.082, 6.195], [9.297, 3.25, 11.182], [7.97, 1.132, 6.467], [10.423, 5.112, 7.699], [2.39, 8.523, 11.254], [0.595, 7.092, 18.318], [0.657, 10.496, 18.319], [5.733, 7.099, 23.88], [2.45, 8.59, 19.32], [9.922, 3.565, 20.233], [2.147, 2.046, 19.773], [3.608, 2.88, 17.293], [4.538, 4.19, 11.991], [8.495, 1.848, 22.118], [1.775, 8.845, 23.507], [4.362, 0.096, 22.407], [6.988, 2.948, 16.069], [9.609, 3.598, 22.407], [5.861, 5.284, 19.689], [5.774, 5.342, 21.924], [9.047, 1.753, 18.135], [2.642, 6.512, 16.283], [4.716, 4.623, 15.401], [8.175, 7.094, 23.933], [2.923, 0.095, 23.931], [3.246, 5.346, 22.119], [6.997, 3.399, 19.653], [0.482, 7.098, 23.879], [4.416, 3.561, 20.178], [5.733, 3.595, 23.882], [0.525, 8.844, 21.922], [2.923, 3.595, 23.934], [1.775, 5.345, 23.506], [8.174, 0.095, 23.931], [7.027, 8.844, 23.508], [4.375, 7.96, 17.627], [1.776, 1.843, 23.507], [9.67, 7.282, 20.359], [0.524, 5.346, 21.92], [5.074, 8.45, 14.809], [0.449, 8.898, 19.541], [4.432, 6.987, 20.305], [3.246, 1.847, 22.118], [8.497, 8.845, 22.118], [8.495, 5.346, 22.117], [5.22, 6.095, 16.632], [6.262, 9.186, 18.648], [1.872, 5.075, 19.252], [9.855, 10.473, 20.382], [8.174, 3.597, 23.934], [5.773, 1.837, 21.925], [2.637, 6.788, 18.212], [0.523, 1.837, 21.923], [10.401, 5.456, 19.654], [7.062, 6.894, 19.853], [7.026, 1.844, 23.509], [4.467, 8.835, 19.569], [5.14, 2.441, 16.089], [8.114, 3.488, 17.594], [0.123, 1.723, 19.502], [7.791, 8.73, 19.954], [4.36, 3.597, 22.411], [6.138, 9.234, 16.617], [2.923, 7.095, 23.932], [5.774, 8.843, 21.924], [6.55, 5.044, 17.71], [9.612, 0.096, 22.405], [7.026, 5.345, 23.509], [3.246, 8.846, 22.117], [0.483, 3.597, 23.876], [4.361, 7.097, 22.408], [5.733, 0.097, 23.88], [0.482, 0.096, 23.879], [10.31, 8.698, 16.059], [9.683, 10.399, 16.839], [7.312, 0.313, 20.211], [9.612, 7.096, 22.405], [10.314, 4.594, 14.131], [6.123, 1.616, 19.823], [6.351, 1.624, 12.279], [9.598, 3.569, 16.0], [3.122, 4.305, 13.983], [9.042, 7.089, 16.922], [7.755, 10.165, 16.227], [3.974, 9.842, 14.406], [9.864, 6.262, 15.171], [7.961, 9.95, 12.013], [2.906, 3.426, 18.897], [9.16, 5.215, 18.132], [9.028, 8.859, 18.411], [2.31, 9.222, 14.557], [1.565, 5.701, 13.613], [4.138, 0.099, 12.668], [6.884, 7.357, 16.418], [4.368, 2.348, 14.1], [4.47, 1.941, 12.21], [4.556, 0.241, 20.271], [2.584, 2.55, 12.138], [5.78, 1.556, 18.02], [1.215, 7.383, 14.987], [0.972, 2.947, 17.795]]}, "structure_after_r2SCAN": {"cell_angstrom": [10.5, 10.5, 29.0], "elements": "O O O O Si O O Si O O O Si O O Si O O Si O O O O O O O O O O Si O Si O Si O O Si O Si O O O O Si O Si O O Si O O Si Si Si O O Si O O O O O Si Si O Si Si O Si Si Si O O O O O O O O O O O Hf Hf O Hf Hf O O O O O O O O O O O O O Hf O Hf O Hf O O O Hf O O O O Hf O O O O O Hf O Hf O Hf Hf Hf Hf Hf Hf Hf Hf O O O Hf Hf O O Hf O O O Hf O Hf Tm Nb O O Tm Tm O Nb O O Nb O O O O O O O Nb O O O Tm O", "tags": "101111010100111100110011010010011000100010010101010101110000000101001001112111112221212111222121222222121211122211112212112111112122122222221112111111111111111111111111", "positions_angstrom": [[1.219, 1.942, 9.728], [8.316, 8.392, 5.244], [4.302, 5.37, 17.905], [1.17, 0.409, 11.825], [1.317, 1.952, 11.356], [8.605, 1.742, 11.062], [6.318, 6.711, 5.066], [0.554, 2.712, 15.912], [1.421, 1.264, 5.319], [6.668, 0.399, 9.922], [6.534, 1.057, 5.744], [5.37, 5.598, 5.757], [4.604, 9.294, 10.042], [4.356, 5.088, 9.37], [8.645, 8.686, 11.302], [0.127, 2.946, 11.931], [9.181, 1.003, 5.386], [1.27, 0.757, 8.616], [8.161, 7.275, 11.978], [4.856, 0.315, 15.599], [0.269, 9.429, 5.52], [5.67, 9.144, 5.552], [8.665, 4.506, 11.962], [3.237, 7.407, 8.936], [2.613, 5.385, 7.36], [6.584, 5.506, 10.738], [7.86, 4.992, 7.922], [8.038, 2.604, 7.102], [4.959, 5.389, 10.85], [3.978, 0.631, 5.52], [2.709, 4.539, 5.976], [9.079, 6.091, 9.93], [3.656, 8.044, 10.38], [3.137, 3.019, 6.273], [5.168, 0.045, 7.818], [8.206, 8.943, 8.144], [1.146, 9.862, 9.421], [0.126, 0.5, 5.903], [1.202, 4.577, 5.384], [2.591, 0.856, 7.69], [1.5, 3.458, 14.8], [9.595, 8.329, 7.566], [6.825, 8.054, 5.827], [4.405, 6.884, 11.251], [2.78, 1.459, 6.188], [4.371, 1.466, 10.113], [8.992, 4.563, 5.582], [8.063, 5.878, 11.185], [10.44, 6.802, 5.592], [0.308, 1.197, 15.434], [10.389, 5.257, 6.065], [1.112, 9.506, 11.007], [3.793, 6.082, 8.201], [10.256, 8.755, 11.463], [9.446, 3.592, 9.584], [7.344, 0.783, 11.33], [3.939, 5.173, 5.088], [8.042, 10.459, 7.579], [7.034, 8.044, 7.456], [0.086, 0.824, 7.515], [4.993, 6.322, 7.158], [9.786, 8.22, 5.95], [7.77, 4.099, 6.572], [8.246, 8.767, 9.735], [9.235, 4.966, 8.791], [5.132, 0.201, 9.431], [6.305, 4.276, 5.914], [5.329, 0.082, 6.195], [9.25, 3.184, 11.112], [7.97, 1.132, 6.467], [10.423, 5.112, 7.699], [2.361, 8.51, 11.25], [0.68, 7.062, 17.899], [0.731, 10.47, 17.938], [5.776, 7.073, 23.476], [2.53, 8.556, 18.877], [9.982, 3.54, 19.836], [2.221, 1.987, 19.384], [3.637, 2.908, 16.891], [4.605, 4.234, 11.916], [8.538, 1.821, 21.714], [1.818, 8.818, 23.102], [4.404, 0.069, 22.003], [7.096, 2.92, 15.727], [9.652, 3.571, 22.003], [5.916, 5.278, 19.322], [5.816, 5.316, 21.52], [9.109, 1.705, 17.776], [2.73, 6.398, 15.822], [4.922, 4.595, 15.077], [8.218, 7.067, 23.528], [2.966, 0.069, 23.527], [3.289, 5.32, 21.715], [7.061, 3.386, 19.312], [0.525, 7.071, 23.474], [4.469, 3.533, 19.787], [5.776, 3.569, 23.478], [0.568, 8.817, 21.517], [2.966, 3.569, 23.53], [1.818, 5.319, 23.102], [8.217, 0.068, 23.527], [7.07, 8.818, 23.104], [4.454, 7.916, 17.209], [1.818, 1.817, 23.103], [9.735, 7.253, 19.946], [0.566, 5.32, 21.516], [5.137, 8.521, 14.383], [0.534, 8.861, 19.132], [4.46, 6.956, 19.895], [3.289, 1.82, 21.714], [8.54, 8.818, 21.713], [8.538, 5.32, 21.712], [5.361, 6.072, 16.283], [6.334, 9.186, 18.238], [1.956, 5.054, 18.849], [9.896, 10.421, 19.98], [8.217, 3.57, 23.53], [5.816, 1.811, 21.52], [2.724, 6.746, 17.775], [0.566, 1.81, 21.518], [10.487, 5.428, 19.263], [7.088, 6.913, 19.462], [7.069, 1.817, 23.104], [4.539, 8.806, 19.165], [5.245, 2.432, 15.797], [8.196, 3.458, 17.265], [0.184, 1.684, 19.142], [7.868, 8.737, 19.549], [4.403, 3.57, 22.007], [6.228, 9.226, 16.215], [2.966, 7.068, 23.528], [5.817, 8.817, 21.52], [6.669, 5.042, 17.368], [9.654, 0.07, 22.001], [7.069, 5.319, 23.105], [3.289, 8.819, 21.713], [0.526, 3.571, 23.472], [4.404, 7.071, 22.004], [5.776, 0.07, 23.476], [0.525, 0.069, 23.474], [10.369, 8.686, 15.675], [9.746, 10.376, 16.456], [7.363, 0.286, 19.846], [9.654, 7.07, 22.001], [10.336, 4.561, 13.824], [6.189, 1.605, 19.478], [6.37, 1.707, 12.204], [9.651, 3.542, 15.677], [3.145, 4.41, 13.865], [9.102, 7.065, 16.56], [7.828, 10.166, 15.82], [4.008, 9.915, 14.121], [9.901, 6.276, 14.795], [7.895, 9.924, 12.031], [2.959, 3.388, 18.523], [9.249, 5.19, 17.758], [9.106, 8.839, 18.005], [2.362, 9.253, 14.296], [1.564, 5.687, 13.238], [4.123, 0.195, 12.39], [6.966, 7.35, 16.0], [4.3, 2.334, 13.909], [4.478, 2.053, 12.034], [4.618, 0.208, 19.872], [2.588, 2.673, 11.965], [5.834, 1.595, 17.677], [1.257, 7.389, 14.584], [1.019, 2.922, 17.456]]}, "notes_on_the_results": {"known_limit": "Where our DFT code holds a lanthanide's 4f shell in the core, it uses pslibrary's PAW files with an added f projector. That projector was set by agreement with VASP, so a repeat in VASP isn't wholly independent. "}, "run_times": ["melt and quench of 2 cells with the learned potential PET-MAD, 64 runs (168 atoms): 2,195 to 6,364 s each on 4 vCPUs (AMD EPYC, Intel Xeon).", "r²SCAN relaxation in our DFT code, 128 runs (168 atoms): 156 to 834 s each on 16 vCPUs (AMD EPYC, Intel Xeon).", "HSE06 single point in our DFT code, 4 runs (168 atoms): 662 to 961 s each on 16 vCPUs (AMD EPYC)."]}